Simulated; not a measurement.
{"formula": "MoO(OH)", "space_group": "P2_1/m", "property": "effective masses", "method": {"name": "r²SCAN+U+rVV10 without spin–orbit coupling or phonons, as the bare bands' conductivity masses, averaged over each edge's carriers at 300 K", "program": "The DFT code and BoltzTraP2 26.3.1", "known_error": "We have no test on magnets, whose masses depend strongly on the functional and the U."}, "notes": ["The layers lie in the bc plane.", "A carrier's mass is the harmonic mean over directions.", "The distance to the next band is the least at one k-point, among the states within 0.1 eV of the edge.", "The moments are held in their order, which a real crystal may have lost at 300 K. Another order, even of nearly the same energy, can halve or double a heavy mass.", "These masses can depend strongly on the U, and with the same U two codes differed by a quarter in one of our tests. Real carriers in such a crystal may hop as small polarons, which are left out.", "The remaining notes are on the crystal's structure and ground state.", "r²SCAN+U+rVV10 can choose the wrong magnetic order, or give one to a crystal that really has none."], "caution": "The crystal's structure or ground state is in some doubt; see the notes after the results.", "structure": {"cell": {"a": 4.877, "b": 3.303, "c": 5.554, "beta": 111.36}, "sites": [["Mo", "2e", 0.003, 0.25, 0.2433], ["O", "2e", 0.2274, 0.25, 0.661], ["O", "2e", 0.7752, 0.25, 0.8392], ["H", "2e", 0.4568, 0.25, 0.7361]], "relaxed_in": "r²SCAN+U+rVV10 (U = 2.7 eV on Mo)", "starting_structure": "a calculated one from the Alexandria database"}, "values": {"electron_mass_mₑ": 1.5, "electron_masses_by_direction_mₑ": {"along b": 0.68, "at 6° from the normal to the ab plane": 2.7, "at 6° from a": 7.1}, "electron_mass_within_layers_mₑ": 1.1, "electron_density_of_states_mass_mₑ": 3.2, "effective_density_of_conduction_states_at_300_K_per_cm3": 1.4e+20, "distance_to_the_next_conduction_band_of_its_spin_eV": 0.02, "hole_mass_mₑ": 1.6, "hole_masses_by_direction_mₑ": {"at 5° from [101]": 1.5, "at 3° from [10−1]": 1.6, "along b": 1.8}, "hole_mass_within_layers_mₑ": 1.6, "hole_density_of_states_mass_mₑ": 1.6, "effective_density_of_valence_states_at_300_K_per_cm3": 4.9e+19, "distance_to_the_next_valence_band_of_its_spin_eV": 0.41}, "ground_state": {"method": "r²SCAN+U+rVV10", "program": "dft", "energy_above_hull_meV_per_atom": 0, "magnetic_order": "antiferromagnetic"}, "notes_on_the_results": {"notes": ["The magnetic cell is twice as large as the crystal's primitive cell. That folds the bands, so the next band can be the same one, brought from another wavevector.", "The remaining notes are on the crystal's structure and ground state.", "A U works against bonds between atoms of Mo or W, and favours moments in their place. In this crystal, atoms of Mo or W have moments, and their polyhedra share edges or faces. Not all such neighbours really bond. But if these do, their moments, their couplings and the gap may be false, and a form with shorter bonds may be more stable. An oxide may also seem much more stable than it is: of 36 with such moments, the U lowered the energy above the hull in 28, and by over 100 meV per atom in 11.", "The gap in r²SCAN+U+rVV10 may be too narrow, but a U on Mo or W can also open a gap in a crystal that is really a metal."]}, "run_times": {"this_property": ["r²SCAN+U+rVV10 single point with band energies, 6 runs (16 atoms, 252 k-points, spin-polarised): from 9 s (bands at 1 k-point) to 26 s (bands at 320 k-points) on 16 vCPUs (AMD EPYC), summing to 1.9 min.", "BoltzTraP2, band interpolation and Boltzmann transport (16 atoms, 10 bands, 604 irreducible k-points): 10 s on 4 vCPUs (Intel Xeon).", "Together these used 32 vCPU-minutes."]}}